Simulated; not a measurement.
{"formula": "Y3MgIn4Te8", "space_group": "R-3m", "property": "plasma frequency and Fermi velocity", "method": {"name": "r²SCAN+rVV10", "program": "The DFT code and BoltzTraP2 26.3.1", "known_error": "In our tests on 28 metals, its plasma frequencies missed the measured ones by 13% in the median and were mostly too high, most of all in the magnets Fe and FeSn, at 1.7 and 2.6 times the measured."}, "notes": ["BoltzTraP2 interpolated the bands from 146 irreducible k-points. The sums over the Fermi surface are at 300 K, without spin–orbit coupling. The plasma frequency is Drude's, unscreened. All electrons are taken to have one mean free path λ, which isn't calculated. Correlations that make electrons heavier are left out."], "structure": {"cell": {"a": 8.713, "c": 23.254}, "sites": [["Y", "9d", 0.5, 0, 0.5], ["Mg", "3b", 0, 0, 0.5], ["In", "3a", 0, 0, 0], ["In", "9e", 0.5, 0, 0], ["Te", "6c", 0, 0, 0.2433], ["Te", "18h", 0.1642, 0.8358, 0.5746]], "relaxed_in": "r²SCAN+rVV10", "starting_structure": "a calculated one from the Alexandria database"}, "values": {"plasma_frequency_eV": 1.78, "rms_fermi_velocity_1e5_m_per_s": 4.48, "resistivity_times_mean_free_path_1e-16_ohm_m2": 74.3, "lowest_plasma_frequency_eV": 1.72, "highest_plasma_frequency_eV": 1.88, "resistivity_times_mean_free_path_along_best_axis_1e-16_ohm_m2": 69.9, "resistivity_times_mean_free_path_along_worst_axis_1e-16_ohm_m2": 76.8}, "ground_state": {"method": "r²SCAN+rVV10", "program": "dft", "energy_above_hull_meV_per_atom": 53, "magnetic_order": "none"}, "notes_on_the_results": {"notes": ["The plasma frequency is 1.72 eV in the ab plane and 1.88 along c, with a root mean square of 1.78. On their own k-mesh, these sums have 0.19 states per eV and atom at the Fermi level.", "The resistivity times λ is 76.8 × 10⁻¹⁶ Ω m² in the ab plane and 69.9 along c, with a harmonic mean of 74.3."]}, "run_times": {"this_property": ["r²SCAN+rVV10 single point with band energies, 5 runs (16 atoms, 108 k-points): from 11 s (bands at 24 k-points) to 1.8 min (bands at 320 k-points) on 16 vCPUs (Intel Xeon), summing to 4.7 min.", "BoltzTraP2, band interpolation and Boltzmann transport, 3 runs (16 atoms, 4 bands): from 3 s (24 irreducible k-points) to 3 s (146 irreducible k-points) on 4 vCPUs (Intel Xeon), summing to 9 s.", "Together these used 75 vCPU-minutes."]}}